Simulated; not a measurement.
{"formula": "WO3", "space_group": "P6_3/mcm", "property": "electronic permittivity and Born charges", "method": {"name": "HSE06 perturbation theory, with the ions held, on the structure from r²SCAN", "program": "dft", "known_error": "In our tests of HSE06 on 19 crystals without moments, the electronic permittivity was typically 2% from the measured one, and at worst 35% too low."}, "notes": ["The indices and the reflectance, at normal incidence, hold well below the gap and above the vibrations, and the polarisability is by Clausius and Mossotti's relation. A single permittivity is a mean over directions, and the single index and the reflectance follow from the mean electronic permittivity. The principal indices are listed lowest first, and the birefringence is their spread.", "Tensors have x along a and y in the plane of a and b, and a Born tensor is that of the atom at its site's listed position, with a row for each direction of the field. An element's sites are numbered in the structure's order.", "The values leave out spin–orbit coupling.", "The remaining notes are on the crystal's structure and ground state.", "The gap in r²SCAN is typically 20 to 30% too narrow, by our tests."], "caution": "Some of these results are doubtful; see the notes after them.", "structure": {"cell": {"a": 7.453, "c": 7.498}, "sites": [["W", "6g", 0.464, 0, 0.25], ["O", "6f", 0.5, 0, 0], ["O", "12j", 0.2076, 0.7841, 0.25]], "relaxed_in": "r²SCAN", "starting_structure": "a calculated one from the Materials Project"}, "values": {"electronic_permittivity": 4.61, "refractive_index": 2.15, "principal_refractive_indices": [2.066, 2.066, 2.298], "birefringence": 0.232, "reflectance_below_the_gap": 0.133, "electronic_polarisability_Å3_per_formula_unit": 7.83, "electronic_permittivity_tensor": [[4.27, 0, 0], [0, 4.27, 0], [0, 0, 5.28]], "born_charges_e": [{"site": "W", "mean": 8.96, "tensor": [[6.07, 0, 0], [0, 9.92, 0], [0, 0, 10.89]]}, {"site": "O1", "mean": -3.47, "tensor": [[-1.05, 0, 0.61], [0, -1.24, 0], [1.14, 0, -8.12]]}, {"site": "O2", "mean": -2.74, "tensor": [[-1.91, -2.15, 0], [-1.95, -4.94, 0], [0, 0, -1.38]]}]}, "measured": ["Measured on WO3 (P21/c): electronic permittivity 5 (300 K).", "Measured on WO3 (P21/c): refractive index 2.5 (single crystal, 298 K, mean of principal indices, modified Chaulnes method).", "Measured on WO3 (P21/c): size of the birefringence 0.42 (single crystal, 298 K, maximum birefringence, modified Chaulnes method)."], "ground_state": {"method": "r²SCAN", "program": "dft", "energy_above_hull_meV_per_atom": 15, "magnetic_order": "none"}, "notes_on_the_results": {"notes": ["The structure's stability wasn't tested in HSE06. In r²SCAN a vibration at Γ is imaginary, at 146i cm⁻¹.", "The remaining notes are on the crystal's structure and ground state.", "The crystal lies 15 meV per atom above another structure of this formula, a measured one (COD 2106293) in space group P-1."]}, "run_times": {"this_property": ["HSE06 single point (24 atoms, 3×3×3 k-mesh): 19 s on 16 vCPUs (AMD EPYC).", "HSE06 DFPT permittivity and Born charges with their ground state (24 atoms, 3×3×3 k-mesh, further k-points of its own for the field's response): 2.2 min on 32 vCPUs (AMD EPYC).", "Together these used 77 vCPU-minutes."]}}